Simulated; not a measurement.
{"formula": "Pt3Si4", "space_group": "C2/m", "property": "plasma frequency and Fermi velocity", "method": {"name": "r²SCAN", "program": "The DFT code and BoltzTraP2 26.3.1", "known_error": "In our tests on 28 metals, its plasma frequencies missed the measured ones by 13% in the median and were mostly too high, most of all in the magnets Fe and FeSn, at 1.7 and 2.6 times the measured."}, "notes": ["BoltzTraP2 interpolated the bands from 518 irreducible k-points. The sums over the Fermi surface are at 300 K, without spin–orbit coupling. The plasma frequency is Drude's, unscreened. All electrons are taken to have one mean free path λ, which isn't calculated. Correlations that make electrons heavier are left out."], "structure": {"cell": {"a": 6.71, "b": 3.838, "c": 8.921, "beta": 103.11}, "sites": [["Pt", "2a", 0, 0, 0], ["Pt", "4i", 0.1215, 0, 0.3087], ["Si", "4i", 0.1839, 0, 0.5875], ["Si", "4i", 0.3812, 0, 0.1399]], "relaxed_in": "r²SCAN", "starting_structure": "a calculated one from the Alexandria database"}, "values": {"plasma_frequency_eV": 6.27, "rms_fermi_velocity_1e5_m_per_s": 9.05, "resistivity_times_mean_free_path_1e-16_ohm_m2": 11.7, "lowest_plasma_frequency_eV": 4.91, "highest_plasma_frequency_eV": 6.91, "resistivity_times_mean_free_path_along_best_axis_1e-16_ohm_m2": 9.83, "resistivity_times_mean_free_path_along_worst_axis_1e-16_ohm_m2": 17.5}, "ground_state": {"method": "r²SCAN", "program": "dft", "energy_above_hull_meV_per_atom": 53, "magnetic_order": "none"}, "notes_on_the_results": {"notes": ["The plasma frequency is 6.91 eV along b, 6.80 along a and 4.91 normal to the ab plane, with a root mean square of 6.27.", "The resistivity times λ is 9.83 × 10⁻¹⁶ Ω m² along b, 10.3 at 2° from a and 17.5 at 2° from the normal to the ab plane, with a harmonic mean of 11.7."]}, "run_times": {"this_property": ["r²SCAN single point with band energies, 3 runs (7 atoms, 400 k-points): from 8 s (bands at 320 k-points) to 10 s (bands at 518 k-points) on 16 vCPUs (AMD EPYC), summing to 27 s.", "BoltzTraP2, band interpolation and Boltzmann transport, 2 runs (7 atoms, 6 bands): 12 s (199 irreducible k-points) and 13 s (518 irreducible k-points) on 4 vCPUs (AMD EPYC).", "Together these used 8.9 vCPU-minutes."]}}